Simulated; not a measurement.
{"formula": "Cd7ZnTe8", "space_group": "F-43m", "property": "band gap under pressure", "method": {"name": "r²SCAN+rVV10, from cells of slightly less and more volume with the shape and atoms relaxed, at 0 K", "program": "dft", "known_error": "In our tests of r²SCAN on nine mostly stiff crystals without moments, the gap's dE/d ln V was on average 1.0 eV from the measured one and its dE/dP 7 meV per GPa, though a soft crystal's error per GPa can be many times that."}, "notes": ["The slopes leave out spin–orbit coupling, which can change them.", "The remaining notes are on the crystal's structure and ground state.", "Without spin–orbit coupling, a narrow gap in r²SCAN+rVV10 of a compound of Sb, Te, Hg or Tl can be too wide as well as too narrow.", "With spin–orbit coupling a gap in r²SCAN+rVV10 is usually too narrow, so it needn't be nearer the real one than the gap without."], "caution": "The crystal's structure or ground state is in some doubt; see the notes after the results.", "structure": {"cell": {"a": 12.924}, "sites": [["Cd", "4a", 0, 0, 0], ["Cd", "24g", 0.0015, 0.25, 0.25], ["Zn", "4b", 0.5, 0.5, 0.5], ["Te", "16e", 0.3804, 0.3804, 0.3804], ["Te", "16e", 0.8749, 0.8749, 0.8749]], "relaxed_in": "r²SCAN+rVV10", "starting_structure": "an ordered model of a disordered alloy, made by putting other elements into a structure from the Materials Project or the Crystallography Open Database and relaxing it with the learned potential PET-OMat"}, "values": {"gap_slope_with_pressure_meV_per_GPa": 71.8, "gap_slope_with_log_volume_eV": -3.13, "least_direct_gap_slope_with_log_volume_eV": null, "hydrostatic_bulk_modulus_GPa": 43.6}, "ground_state": {"method": "r²SCAN+rVV10", "program": "dft", "energy_above_hull_meV_per_atom": 7, "band_gap_eV": 1.19, "band_gap_with_spin_orbit_eV": 0.93, "magnetic_order": "none"}, "notes_on_the_results": {"notes": ["With 2% less and more volume (steps of 0.02 in ln V), and the shape and atoms relaxed, the pressure changes by +0.91 and −0.83 GPa, which is a bulk modulus of 43.6 GPa.", "The r²SCAN+rVV10 gap changes by +62 meV when squeezed and by −63 meV when stretched, so dE/d ln V is −3.13 eV and dE/dP is 71.8 meV per GPa.", "The least direct gap is given no slope, since the cell folds the bands of a smaller one.", "The remaining notes are on the crystal's structure and ground state.", "The ground state's band edges weren't searched for again with spin–orbit coupling, so its gap with that may be too wide."]}, "run_times": {"this_property": ["r²SCAN+rVV10 relaxation in a fixed cell, 3 runs (16 atoms, 4×4×4 k-mesh): from 14 s (2 steps) to 18 s (3 steps) on 16 vCPUs (AMD EPYC), summing to 49 s.", "r²SCAN+rVV10 single point with band energies, 4 runs (16 atoms, 16 k-points, bands at 8 k-points): 10 to 20 s each on 4 vCPUs (AMD EPYC), summing to 68 s.", "Together these used 18 vCPU-minutes."]}}